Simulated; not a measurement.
{"formula": "K2TiO3", "space_group": "Cmcm", "property": "Seebeck coefficient against doping and temperature", "of": {"carriers": "electrons"}, "method": {"name": "Boltzmann equation at a constant relaxation time, on r²SCAN's bands with spin–orbit coupling", "program": "The DFT code and BoltzTraP2 26.3.1", "known_error": "In our only tests with gaps over 1 eV in r²SCAN, on three oxides and TiCoSb, whose gaps reach 2.2 eV, it fell short of all 14 measured coefficients, typically by a third."}, "notes": ["BoltzTraP2 interpolated the bands from 123 k-points that symmetry leaves distinct, and misses further points near the edges by about 1 meV.", "Each mass is that of one parabolic band with as many electrons and the same conductivity or Seebeck coefficient.", "The values without an axis are for grains of all orientations side by side.", "While one sign of carrier conducts, the coefficient depends on how the relaxation time changes with energy, and not on its length. The second set of values has scattering in proportion to the density of states, which in doped crystals missed measurements by more, nearly always falling short, and sometimes had the wrong sign.", "The highest power factor is sought among the dopings of 10¹⁷ to 10²¹ per cm³ that give the coefficient the carriers' own sign, and leave the Fermi level within 0.5 eV of the gap.", "Doping only moves the Fermi level in the static crystal's bands, which is crude at 10²¹ per cm³. Phonon drag and polarons are left out, and whether the crystal can be so doped or so heated isn't calculated.", "The remaining notes are on the crystal's structure and ground state.", "In a wide-gap oxide of Ti, V, Nb, Ta, Mo or W, the gap in r²SCAN is typically 0 to 15% below the measured edge of absorption, by our tests."], "structure": {"cell": {"a": 10.029, "b": 6.955, "c": 5.446}, "sites": [["K", "8g", 0.1624, 0.1482, 0.25], ["Ti", "4c", 0, 0.5852, 0.25], ["O", "4c", 0, 0.8379, 0.25], ["O", "8e", 0.3737, 0, 0]], "relaxed_in": "r²SCAN", "starting_structure": "a calculated one from the Materials Project"}, "values": {"net_doping_per_cm3": [1e+18, 1e+19, 1e+20, 1e+21], "seebeck_coefficient_microvolt_per_K": {"300 K": [-611, -414, -226, -91], "600 K": [-714, -516, -320, -140], "900 K": [-756, -558, -360, -167]}, "seebeck_coefficient_with_scattering_by_density_of_states_microvolt_per_K": {"300 K": [-539, -342, -156, -37], "600 K": [-649, -451, -258, -107], "900 K": [-715, -517, -321, -147]}, "seebeck_coefficient_by_axis_microvolt_per_K": {"a": {"300 K": [-584, -386, -194, -23], "600 K": [-653, -455, -257, -61], "900 K": [-687, -489, -290, -88]}, "b": {"300 K": [-589, -391, -199, -27], "600 K": [-656, -458, -260, -62], "900 K": [-689, -490, -292, -88]}, "c": {"300 K": [-624, -427, -240, -108], "600 K": [-732, -534, -339, -155], "900 K": [-771, -573, -375, -178]}}, "conductivity_over_relaxation_time_1e18_per_ohm_m_s": {"300 K": [0.013, 0.13, 1.2, 9.5], "600 K": [0.0099, 0.099, 0.97, 8.2], "900 K": [0.0082, 0.082, 0.81, 7.3]}, "conductivity_over_relaxation_time_by_axis_1e18_per_ohm_m_s": {"a": {"300 K": [0.0085, 0.085, 0.78, 3.7], "600 K": [0.0046, 0.045, 0.43, 2.5], "900 K": [0.0028, 0.028, 0.27, 1.8]}, "b": {"300 K": [0.0044, 0.044, 0.41, 2.1], "600 K": [0.0025, 0.024, 0.23, 1.4], "900 K": [0.0015, 0.015, 0.14, 0.97]}, "c": {"300 K": [0.026, 0.26, 2.5, 23], "600 K": [0.023, 0.23, 2.2, 21], "900 K": [0.02, 0.2, 2.0, 19]}}, "fermi_level_above_the_conduction_band_bottom_eV": {"300 K": [-0.12, -0.06, 0.01, 0.11], "600 K": [-0.3, -0.18, -0.06, 0.09], "900 K": [-0.51, -0.33, -0.15, 0.05]}, "conductivity_mass_in_electron_masses": {"300 K": [2.2, 2.2, 2.3, 3.0], "600 K": [2.9, 2.9, 2.9, 3.4], "900 K": [3.4, 3.4, 3.5, 3.9]}, "seebeck_mass_in_electron_masses": {"300 K": [2.5, 2.5, 2.6, 3.2], "600 K": [2.8, 2.8, 2.8, 2.8], "900 K": [2.6, 2.6, 2.5, 2.4]}, "highest_power_factor_over_relaxation_time_1e10_W_per_m_K2_s": {"300 K": 8.1, "600 K": 17, "900 K": 20}, "doping_at_that_power_factor_per_cm3": {"300 K": 6e+20, "600 K": 7e+20, "900 K": 8e+20}, "seebeck_coefficient_at_that_power_factor_microvolt_per_K": {"300 K": -113, "600 K": -166, "900 K": -183}, "gap_of_these_bands_eV": 3.98}, "ground_state": {"method": "r²SCAN", "program": "dft", "energy_above_hull_meV_per_atom": 0, "magnetic_order": "none"}, "notes_on_the_results": {"notes": ["The bands have a gap of 3.98 eV, against a gap of 3.98 eV without spin–orbit coupling.", "Within 0.3 eV of their bottom, the conduction bands have minima at the zone-boundary point k = (1, 0, 0) (one valley). Here k is in the reciprocal axes of the conventional cell. Valleys with a barrier of under 15 meV between them count as one."]}, "run_times": {"this_property": ["r²SCAN+SOC single point with band energies, 2 runs (12 atoms, 75 k-points): 10 s (bands at 45 k-points) and 19 s (bands at 110 k-points) on 16 vCPUs (AMD EPYC).", "BoltzTraP2, band interpolation and Boltzmann transport (12 atoms, 11 bands, 123 irreducible k-points): 7 s on 4 vCPUs (AMD EPYC).", "BoltzTraP2, band interpolation and search for valleys (12 atoms, 11 bands, 123 irreducible k-points): 3 s on 4 vCPUs (AMD EPYC).", "Together these used 8.4 vCPU-minutes."]}}